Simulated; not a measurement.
{"formula": "PbBi2F8", "space_group": "C2/m", "property": "electric field gradients and quadrupole couplings", "method": {"name": "r²SCAN", "program": "dft", "known_error": "In our tests on 74 crystals, 83 quadrupole couplings of various elements lay typically 10% from the measured ones, and within 25% four times in five, though small ones can be far off."}, "notes": ["The gradients are for atoms at rest. Vzz is the tensor's principal value of largest size. A coupling is the size of eQVzz/h, for the isotope's tabulated quadrupole moment Q (Stone, IAEA, INDC(NDS)-0833, 2021, and for Bi arXiv:2503.19488). A site's number counts its element's sites in the structure's order. The gradients are calculated with harder PAW data than usual, which can change the gradients at elements other than Bi by about a tenth.", "Spin–orbit coupling is left out, which can move the gradients at and beside Pb and Bi. In our tests it moved some heavy elements' by next to nothing, and Bi's in Bi₂Se₃ by over half.", "The remaining notes are on the crystal's structure and ground state.", "Without spin–orbit coupling, the gap in r²SCAN of a compound of Pb, Bi or Po can be far wider than the real one, as it is in PbTe and Bi₂Te₃.", "With spin–orbit coupling a gap in r²SCAN is usually too narrow, so it needn't be nearer the real one than the gap without."], "caution": "Some of these results are doubtful; see the notes after them.", "structure": {"cell": {"a": 7.137, "b": 10.592, "c": 4.339, "beta": 102.54}, "sites": [["Pb", "2a", 0, 0, 0], ["Bi", "4h", 0, 0.3208, 0.5], ["F", "4g", 0, 0.2424, 0], ["F", "4i", 0.3677, 0, 0.1921], ["F", "8j", 0.1862, 0.1357, 0.5754]], "relaxed_in": "r²SCAN", "starting_structure": "a calculated one from the Alexandria database"}, "values": {"sites": {"Pb": {"Vzz_1e21_V_per_m2": 13.8, "asymmetry": 0.21}, "Bi": {"Vzz_1e21_V_per_m2": 9.59, "asymmetry": 0.45, "Vzz_axis": "at 39° to its shortest bond (to F)", "isotope": "209Bi", "quadrupole_coupling_size_MHz": 97.8, "highest_NQR_line_MHz": 16.0}, "F1": {"Vzz_1e21_V_per_m2": 5.59, "asymmetry": 0.98}, "F2": {"Vzz_1e21_V_per_m2": -5.99, "asymmetry": 0.12}, "F3": {"Vzz_1e21_V_per_m2": -3.6, "asymmetry": 0.68}}}, "ground_state": {"method": "r²SCAN", "program": "dft", "energy_above_hull_meV_per_atom": 33, "magnetic_order": "none"}, "notes_on_the_results": {"notes": ["By Löwdin's projections, Bi's p orbital along the axis of Vzz holds 0.40 electrons, and the two across it 0.42 each on average. These counts move charge from anions to cations, so they compare only between sites with like neighbours, and to about 0.03 electron. In our tests an imbalance of under 0.2 electron followed the gradient poorly.", "Where the asymmetry is near 1, Vzz's sign and axis say little."]}, "run_times": {"this_property": ["r²SCAN single point with electric field gradients (11 atoms, 288 k-points, 800 eV cutoff): 49 s on 4 vCPUs (Intel Xeon).", "r²SCAN single point (11 atoms, 288 k-points): 34 s on 4 vCPUs (Intel Xeon).", "Together these used 5.5 vCPU-minutes."]}}